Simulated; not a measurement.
{"formula": "OsAs2", "space_group": "Pnnm", "property": "relaxed structure and ground state", "method": {"name": "LAK", "program": "VASP 6.6.1", "in_general": "The crystal is relaxed with density functional theory in VASP, a plane-wave PAW code, using LAK, a meta-GGA functional, with spin. DFT starts from a learned potential's guess (PET-MAD or PET-OMat) where that lies near the starting structure, and from the starting structure too where the guess goes far. A few collinear magnetic orders are tried wherever a moment survives, and the relaxation keeps the starting symmetry unless such an order lowers it. All this is at 0 K, for perfectly ordered crystals, without zero-point energy, spin–orbit coupling, a Hubbard U or long-range dispersion forces. VASP gives the energies, forces and stresses, and our own optimiser moves the atoms and the cell, with the stress corrected for the finite cutoff."}, "values": {"volume_Å3_per_atom": 17.58, "density_g_per_cm3": 10.71, "formation_energy_eV_per_atom": -0.207, "band_gap_eV": 0.92, "least_direct_gap_eV": 1.18, "magnetic_order": "none"}, "structure": {"cell": {"a": 5.459, "b": 6.27, "c": 3.082}, "sites": [["Os", "2a", 0, 0, 0], ["As", "4g", 0.1721, 0.3671, 0]], "relaxed_in": "LAK", "starting_structure": "a measured one from the Crystallography Open Database", "before_relaxation": {"space_group": "Pnnm", "cell": {"a": 5.412, "b": 6.19, "c": 3.013}, "sites": [["Os", "2a", 0, 0, 0], ["As", "4g", 0.1701, 0.3671, 0]]}}, "measured": ["Measured at an unlisted temperature: a = 5.412 Å, b = 6.190 Å and c = 3.013 Å (Acta Chemica Scandinavica A 31, 253, 1977; COD 9009917). The relaxed volume is 4.5% larger. In the measured cell, the relaxed fractional coordinates put every atom within 0.02 Å of its measured place."], "notes_on_the_results": {"notes": ["Relaxed OsAs₂: space group Pnnm, 6 atoms in the primitive cell, 17.58 Å³ per atom, 10.71 g/cm³", "Neighbours: Os has 6 As (2 at 2.49 and 4 at 2.50 Å) and 2 Os at 3.08 Å [OsAs₆ octahedron, angles 76 to 104°]. As has 3 Os (1 at 2.49 and 2 at 2.50 Å) and 1 As at 2.51 Å.", "Formation energy: −0.207 eV per atom, from hcp Os (space group P6_3/mmc) and grey As (space group R-3m).", "Magnetism: no moments survive from a start with parallel spins.", "Band gap (LAK): 0.92 eV, indirect, from a point near k = (0, 0.38, 0.18) to a point near k = (0, 0, 0.19). The least direct gap is 1.18 eV, at a point near k = (0, 0.24, 0.21). Here k is in the reciprocal axes of the conventional cell."]}, "run_times": {"this_calculation": ["The learned potential PET-MAD, first guess at the structure, which DFT may not use (6 atoms): 12 s on 4 vCPUs (AMD EPYC).", "VASP, LAK single point, 2 runs (6 atoms): 89 s (54 k-points, spin-polarised, light settings) and 1.8 min (200 k-points) on 4 vCPUs (AMD EPYC).", "The learned potential PET-OMat, finite-difference Hessian to precondition DFT's relaxation (6 atoms): 9 s on 4 vCPUs (AMD EPYC).", "VASP, LAK relaxation (6 atoms, 54 k-points, 4 steps): 3.3 min on 4 vCPUs (AMD EPYC).", "VASP, LAK single point with band energies (6 atoms, 200 k-points, bands at 269 k-points): 4.3 min on 16 vCPUs (AMD EPYC).", "Together these used 96 vCPU-minutes."]}}